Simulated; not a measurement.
{"formula": "HfIr", "space_group": "Cmcm", "property": "optical response and colour of a metal", "method": {"name": "r²SCAN", "program": "dft", "known_error": "In our tests on 21 metals, its reflectance near 633 nm missed the measured one by 4 percentage points in the median, but by 19 to 28 in copper, TiN and AuAl₂, and in an earlier test by 38 in VN."}, "notes": ["The spectrum is that of independent particles, without local fields or spin–orbit coupling. The free electrons' damping isn't calculated, but taken as 0.1 eV. The transitions between bands are smeared by 0.1 eV, and their lifetimes, which would smooth peaks and dips, are left out.", "A reflectance is a flat surface's at normal incidence, and the colour is that of its mirror reflection in daylight. They and ε are means over polarisations. The film is free-standing and has that mean ε, and the sunlight is AM1.5G. The sphere is far smaller than the wavelength, and a value for a range is a mean over photon energy.", "The lowest plasmon is taken as the first energy at which ε₁ rises through zero with an ε₂ under 2, or under 5 if that zero is sharp. The strongest peak of energy loss can lie far higher. Over 8 eV ε₁ often grazes zero, so the plasmon can be many eV wide, and another zero could have counted. Its energy hasn't been tested against measurement."], "caution": "The crystal's structure or ground state is in some doubt; see the notes after the results.", "values": {"unscreened_plasma_energy_of_free_electrons_eV": 4.02, "least_unscreened_plasma_energy_over_polarisations_eV": 1.93, "polarisation_of_plasmon_and_onset": "along a", "lowest_plasmon_eV": 14.4, "interband_onset_eV": null, "reflectance_percent": {"450 nm": 44, "550 nm": 49, "633 nm": 52, "650 nm": 52}, "permittivity_at_633_nm": {"ε1": 5.4, "ε2": 23}, "interband_ε2": {"0.5 eV": 37, "0.75 eV": 36, "1 eV": 24, "1.25 eV": 25, "1.5 eV": 24, "2 eV": 23, "3 eV": 15, "5 eV": 15}, "colour_CIELAB": {"L*": 76, "a*": 1, "b*": 6, "C*": 6}, "sunlight_absorbed_by_an_opaque_piece_percent": 45, "daylight_through_a_10_nm_film_percent": 23, "width_of_hyperbolic_range_eV": 0.31, "absorption_of_a_small_sphere_in_water_um2_per_um3": {"400 to 700 nm": 13, "700 to 1350 nm": 4.3}, "mean_interband_ε2_from_800_to_2500_nm": 28}, "structure": {"cell": {"a": 3.333, "b": 19.634, "c": 4.361}, "sites": [["Hf", "4c", 0, 0.0606, 0.25], ["Hf", "4c", 0, 0.8052, 0.25], ["Ir", "4c", 0, 0.4434, 0.25], ["Ir", "4c", 0, 0.6679, 0.25]], "relaxed_in": "r²SCAN", "starting_structure": "a calculated one from the Alexandria database"}, "ground_state": {"method": "r²SCAN", "program": "dft", "energy_above_hull_meV_per_atom": 0, "magnetic_order": "none"}, "notes_on_the_results": {"notes": ["The free electrons' plasma energy is 4.02 eV (5.8 along a, 1.9 along b and 3.4 along c). The plasmon is given for light polarised along a, where the crystal conducts best. That polarisation's ε₁ first rises through zero at 1.88 eV, but with an ε₂ of 11 that is too damped to count as a plasmon. The lowest zero that is sharp, or has little loss, is the plasmon at 14.40 eV.", "Up to 8 eV, the mean ε₂ of the transitions between bands has a local peak of 18 at 4.6 eV. For light polarised along a, the ε₂ of the transitions between bands is already over 1 at 0.3 eV, the lowest energy that is looked at, so no onset is given. A clear window, in which it stays under 1 just above the plasmon, is looked for only where the plasmon lies under 5 eV.", "At 633 nm, by axis, ε is 1.2 + 12i along a, 8.1 + 29i along b and 7.1 + 29i along c. Depending on the polarisation, it reflects 44% along a, 56% along b and 56% along c, a contrast of 12 points.", "The absorption of a small sphere of it in water has no strong, clear peak between 0.5 and 5 eV, but rises to 34 μm² per μm³ by 5 eV. The sphere's plasmon needs ε₁ near −3.5 and a small ε₂.", "From 1.01 eV to 1.32 eV the crystal is hyperbolic: ε₁ is negative for one polarisation and positive for another, and in both larger in size than ε₂. The loss matters least at 1.24 eV, where ε is −26 + 21i along a, 28 + 34i along b and 26 + 21i along c. Its lower end is set by the negative ε₁, and just beyond it ε is −39 + 39i along a. Its upper end is set by the positive ε₁, and just beyond it ε is 25 + 26i along c.", "The remaining notes are on the crystal's structure and ground state.", "Learned potentials relaxed some other structures of this formula and put them higher, and DFT didn't calculate them, so one may still be lower."]}, "run_times": {"this_property": ["r²SCAN single point with independent-particle optics (8 atoms, 450 k-points, 225-point k-mesh for the optics, 172 bands, k·p interpolation between the k-points): 2.4 min on 4 vCPUs (AMD EPYC)."]}}